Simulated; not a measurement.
{"formula": "GeVTe6", "space_group": "C2/m", "property": "electric field gradients and quadrupole couplings", "method": {"name": "r²SCAN+rVV10", "program": "dft", "known_error": "In our tests on 74 crystals, none a known magnet or with a U, 83 quadrupole couplings lay typically 10% from the measured ones, but small ones can be far off, and in four salts with nearly degenerate d orbitals Fe's Mössbauer splittings were mostly 1.6 to 3 times too large."}, "notes": ["The gradients are for atoms at rest. Vzz is the tensor's principal value of largest size. A coupling is the size of eQVzz/h, for the isotope's tabulated quadrupole moment Q (Stone, IAEA, INDC(NDS)-0833, 2021). A site's number counts its element's sites in the structure's order.", "Spin–orbit coupling is left out, which can move the gradients at and beside Te. In our tests it moved some heavy elements' by next to nothing, and Bi's in Bi₂Se₃ by over half.", "The gradients are those of the magnetic state, whose order, uneven filling of the orbitals or slight distortion can give a site a gradient or an asymmetry that the structure's symmetry forbids. Where it makes a site's atoms differ, the largest is given. An NQR line leaves out the hyperfine field of that order, which would split it.", "The remaining notes are on the crystal's structure and ground state.", "r²SCAN+rVV10 can choose the wrong magnetic order, or give one to a crystal that really has none."], "caution": "Some of these results are doubtful; see the notes after them.", "structure": {"cell": {"a": 14.208, "b": 3.934, "c": 17.427, "beta": 105.24}, "sites": [["Ge", "4i", 0.221, 0, 0.4054], ["V", "4i", 0.2339, 0, 0.2602], ["Te", "4i", 0.0917, 0, 0.1165], ["Te", "4i", 0.1285, 0, 0.6526], ["Te", "4i", 0.1809, 0, 0.8159], ["Te", "4i", 0.3449, 0, 0.9828], ["Te", "4i", 0.3755, 0, 0.5379], ["Te", "4i", 0.4103, 0, 0.7457]], "relaxed_in": "r²SCAN+rVV10", "starting_structure": "a calculated one from the Open Quantum Materials Database"}, "values": {"sites": {"Ge": {"Vzz_1e21_V_per_m2": -11.1, "asymmetry": 0.1, "isotope": "73Ge", "quadrupole_coupling_size_MHz": 52.6, "highest_NQR_line_MHz": 8.76}, "V": {"Vzz_1e21_V_per_m2": 2.46, "asymmetry": 0.4, "Vzz_axis": "towards a neighbouring Te", "isotope": "51V", "quadrupole_coupling_size_MHz": 3.09, "highest_NQR_line_MHz": 0.651}, "Te1": {"Vzz_1e21_V_per_m2": -61.1, "asymmetry": 0.19}, "Te2": {"Vzz_1e21_V_per_m2": 27.3, "asymmetry": 0.45}, "Te3": {"Vzz_1e21_V_per_m2": 63.6, "asymmetry": 0.23}, "Te4": {"Vzz_1e21_V_per_m2": -38.5, "asymmetry": 0.14}, "Te5": {"Vzz_1e21_V_per_m2": 13.4, "asymmetry": 1.0}, "Te6": {"Vzz_1e21_V_per_m2": -24.1, "asymmetry": 0.43}}}, "ground_state": {"method": "r²SCAN+rVV10", "program": "dft", "energy_above_hull_meV_per_atom": 30, "magnetic_order": "antiferromagnetic"}, "notes_on_the_results": {"notes": ["By Löwdin's projections, V's d orbitals hold 3.93 electrons, and dxy + dx²−y² − (dxz + dyz)/2 − dz² is +0.13, with z along the axis of Vzz. These counts move charge from anions to cations, so they compare only between sites with like neighbours, and to about 0.03 electron. A positive imbalance makes Vzz more positive, but uneven p orbitals, which aren't counted, often outweigh it.", "Where the asymmetry is near 1, Vzz's sign and axis say little.", "The remaining notes are on the crystal's structure and ground state.", "In rougher runs, whose k-points may differ, another magnetic order has nearly the lowest one's energy, and a gap in r²SCAN+rVV10 that is about 0.3 eV narrower.", "Calculated moments can open a gap as narrow as this crystal's in one that is really a metal, as r²SCAN's do in TaSe₂, though a real gap may also be wider."]}, "run_times": {"this_property": ["r²SCAN+rVV10 single point with electric field gradients (16 atoms, 90 k-points, spin-polarised): 1.9 min on 16 vCPUs (AMD EPYC).", "r²SCAN+rVV10 single point (16 atoms, 90 k-points, spin-polarised): 2.1 min on 16 vCPUs (AMD EPYC).", "Together these used 63 vCPU-minutes."]}}